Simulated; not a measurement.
{"formula": "Nb4AuC2O", "space_group": "P-6m2", "property": "relaxed structure and formation energy", "method": {"name": "r²SCAN", "program": "dft", "known_error": "On alloys and other crystals with few anions or none in our tests, it missed measured formation enthalpies by 0.05 eV per atom and volumes by 1.5% on average. Its competing phases and elements may have used any of our builds. Put on one zero, their energies agreed within 0.13 meV per atom in nine of ten, but about one magnetic run in fifty ended in another state."}, "notes": ["A learned potential took the relaxation's first steps, and DFT finished it. No distortion of lower symmetry was looked for, except any that an order of spins or orbitals brings, so the crystal may be unstable against one.", "The values with spin–orbit coupling rest on a further run, with no atom moved. All the others leave it out.", "The hull is built from a list of measured and predicted phases of these elements, in the same method. Most of those were relaxed by a learned potential and then loosely by DFT, which in a few left the potential's cell as it was.", "In our tests the cohesive energies of 22 transition metals missed by 0.4 eV per atom on average, and a compound carries its elements' errors in proportion.", "The states at the Fermi level are averaged over about 0.1 eV.", "A label such as Nb1 counts that element's sites, in the structure's order.", "The formation energy is relative to bcc Nb, fcc Au, graphite and O₂ molecules.", "Our list of phases has no other structure of this formula, so none was compared."], "structure": {"cell": {"a": 3.173, "c": 12.153}, "sites": [["Nb", "2g", 0, 0, 0.3747], ["Nb", "2h", "1/3", "2/3", 0.1861], ["Au", "1a", 0, 0, 0], ["C", "2i", "2/3", "1/3", 0.2788], ["O", "1d", "1/3", "2/3", 0.5]], "relaxed_in": "r²SCAN", "before_relaxation": {"source": "a calculated one from the Open Quantum Materials Database", "space_group": "P-6m2", "cell": {"a": 3.183, "c": 12.289}, "sites": [["Nb", "2g", 0, 0, 0.3744], ["Nb", "2h", "1/3", "2/3", 0.1862], ["Au", "1a", 0, 0, 0], ["C", "2i", "2/3", "1/3", 0.2784], ["O", "1d", "1/3", "2/3", 0.5]]}}, "values": {"formation_energy_eV_per_atom": -0.889, "energy_above_hull_meV_per_atom": 87, "cohesive_energy_eV_per_atom": 6.79, "band_gap_eV": 0.0, "states_at_fermi_level_per_eV_per_atom": 0.38, "unenhanced_sommerfeld_coefficient_mJ_per_K2_per_mol_of_atoms": 0.9, "density_g_per_cm3": 9.53, "volume_Å3_per_atom": 13.25, "magnetic_order": "none", "formation_energy_with_spin_orbit_eV_per_atom": -0.895, "band_gap_with_spin_orbit_eV": 0.0, "states_at_fermi_level_with_spin_orbit_per_eV_per_atom": 0.4, "dimensions_of_bonding": 3, "is_polar": false, "nearest_neighbours_Å": {"Nb–C": 2.15, "Nb–O": 2.38, "Nb–Au": 2.91}, "neighbours": {"Nb1": "3 C at 2.17 Å, 3 O at 2.38 Å and 10 Nb (3 at 2.93, 1 at 3.05 and 6 at 3.17 Å) [NbC₃O₃ octahedron, angles 84 to 94°]", "Nb2": "3 C at 2.15 Å, 3 Au at 2.91 Å and 9 Nb (3 at 2.93 and 6 at 3.17 Å)", "Au": "6 Nb at 2.91 Å and 6 Au at 3.17 Å [anticuboctahedron]", "C": "6 Nb (3 at 2.15 and 3 at 2.17 Å)", "O": "6 Nb at 2.38 Å"}, "lowest_mixture_of_other_formulas": [{"formula": "Nb6C5", "space_group": "P3_112", "share_of_atoms": 0.458, "formation_energy_eV_per_atom": -0.702, "structure_is_by_analogy": true}, {"formula": "NbO", "space_group": "Pm-3m", "share_of_atoms": 0.25, "formation_energy_eV_per_atom": -2.218, "structure_is_from": "the Materials Project"}, {"formula": "Nb2AuC", "space_group": "P6_3/mmc", "share_of_atoms": 0.167, "formation_energy_eV_per_atom": -0.472, "structure_is_from": "our own calculations"}, {"formula": "NbAu2", "space_group": "P6/mmm", "share_of_atoms": 0.125, "formation_energy_eV_per_atom": -0.168, "structure_is_from": "the Materials Project"}], "energy_above_that_mixture_meV_per_atom": 87}, "notes_on_the_results": {"notes": ["Through its 3 C and 3 O, Nb1 shares a face with 1 Nb, edges with 9 Nb, and corners with 9 Nb (Nb–C/O–Nb 135 to 179°). Through its 3 C, Nb2 shares edges with 3 Nb, and corners with 9 Nb (Nb–C–Nb 95 to 179°). That count leaves out Au.", "No lower state came from starting with parallel spins."]}, "run_times": {"relaxation_and_ground_state": ["The learned potential PET-MAD, first guess at the structure, which DFT may not use (8 atoms): 12 s on 4 vCPUs (AMD EPYC).", "r²SCAN single point, 5 runs (8 atoms): from 7 s (363 k-points, light settings) to 16 s (1,024 k-points) on 4 vCPUs (AMD EPYC), summing to 50 s.", "r²SCAN relaxation (8 atoms, 432 k-points, 6 steps): 16 s on 4 vCPUs (AMD EPYC).", "r²SCAN single point with band energies (8 atoms, 576 k-points, bands at 204 k-points): 17 s on 4 vCPUs (AMD EPYC).", "r²SCAN single point with density of states (8 atoms, 243 k-points, 1,944-point k-mesh for the density of states): 17 s on 4 vCPUs (AMD EPYC).", "r²SCAN+SOC single point with density of states (8 atoms, 243 k-points, 1,944-point k-mesh for the density of states): 18 s on 16 vCPUs (AMD EPYC).", "Together these used 12 vCPU-minutes."]}}